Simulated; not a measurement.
{"formula": "PuBr2Cl6", "space_group": "C2/c", "property": "refractive index and optical absorption", "method": {"name": "r²SCAN+rVV10 by independent particles, moved to HSE06's gap, without excitons, local fields, phonons or spin–orbit coupling", "program": "dft", "known_error": "We have no test on magnets, and in our tests on 54 other crystals with direct gaps over 1.2 eV, it missed the refractive index measured below the gap by 3% on average."}, "notes": ["Spin–orbit coupling, which is left out, splits a partly filled f shell, and may change the gap and this spectrum markedly.", "The onsets share the error of HSE06's gap. We have no test on such magnets, and in our tests on four magnetic dioxides of actinides HSE06 missed the measured gap by 0.3 eV on average.", "The remaining notes are on the crystal's structure and ground state.", "A partly filled 5f shell has several states in r²SCAN, and a calculation can end in one that is up to 0.1 eV per atom above the lowest, with another gap and another ranking of the magnetic orders.", "r²SCAN puts the filled 5f levels of plutonium too high and the empty ones too low, so the real gap may be much wider than r²SCAN's, as it was by 1.5 to 2 eV in our tests of three dioxides.", "r²SCAN+rVV10 can choose the wrong magnetic order, or give one to a crystal that really has none."], "caution": "Some of these results are doubtful; see the notes after them.", "values": {"refractive_index_at_long_wavelengths": 2.01, "electronic_permittivity": 4.03, "refractive_index_at_589_nm": 2.17, "refractive_index_at_589_nm_by_polarisation": {"along a": 1.86, "along b": 2.21, "perpendicular to the ab plane": 2.42}, "birefringence_at_long_wavelengths": 0.441, "birefringence_at_589_nm": 0.56, "abbe_number": null, "onset_of_direct_absorption_at_1_per_μm_eV": 2.03, "onset_above_band_gap_eV": 0.46, "onset_of_direct_absorption_at_10_per_μm_eV": 3.93, "direct_absorption_at_589_nm_per_μm": 1.3, "efficiency_of_an_ideal_solar_cell_0.5_μm_thick_by_direct_absorption_percent": 19.6}, "structure": {"cell": {"a": 13.13, "b": 12.013, "c": 7.223, "beta": 98.28}, "sites": [["Pu", "4e", 0, 0.0872, 0.25], ["Br", "8f", 0.1353, 0.4984, 0.1593], ["Cl", "8f", 0.1044, 0.0738, 0.9588], ["Cl", "8f", 0.1205, 0.2254, 0.4139], ["Cl", "8f", 0.1334, 0.3691, 0.91]], "relaxed_in": "r²SCAN+rVV10", "starting_structure": "a calculated one from the Alexandria database"}, "ground_state": {"method": "r²SCAN+rVV10", "program": "dft", "energy_above_hull_meV_per_atom": 62, "magnetic_order": "ferromagnetic", "kind_of_order_is_decided_in_this_method": false}, "notes_on_the_results": {"notes": ["Every transition is moved up by 1.06 eV, which makes the least direct gap 1.57 eV, as in HSE06. That is also its band gap.", "The transition across r²SCAN+rVV10's least direct gap, at Γ, is forbidden or nearly so: its Kane energy 2|p|²/m is under 0.01 eV. No transition at that point up to 3.0 eV higher has a mean Kane energy of 1 eV.", "Direct absorption that is under 1 per μm, but can still matter in a thick piece, begins at the least direct gap of 1.57 eV.", "Some polarisation reaches 1 per μm at 1.76 eV, and at 2.19 eV all of them do, a spread of 0.43 eV. The first polarisation lies at 20° from a and the last at 26° from a, 46° apart. In between, the strongest absorption falls back to 0.81 per μm, at 1.92 eV.", "Up to 9 eV, the mean ε₂, smoothed by 0.1 eV, has peaks of 0.76 at 2.7 eV, 4.4 at 4.3 eV, 6.2 at 6.0 eV and 1.2 at 7.7 eV.", "Light of 589 nm lies above the direct gap, so the index there is the real part of a complex one, which we haven't tested and which can change fast with the wavelength. The mean index rises by 0.0280 from 656 to 486 nm, for an Abbe number of 42.1, which doesn't count, since the crystal absorbs at or near those wavelengths.", "Sunlight (AM1.5G) offers 26.5 mA/cm² above the band gap of 1.57 eV, of which a film 500 nm thick on a mirror, with no reflection at its front, absorbs 16.9. With only the radiative loss of a perfect absorber with that gap, a film's efficiency would be 19.6%. That is as uncertain as the absorption near the edge.", "The shift exceeds the gap that it corrects, so the strength of the absorption near the edge is uncertain. Where that absorption is strong, the index is uncertain too, even at long wavelengths. In a magnet one shift for all transitions is crude, and those within an ion's own shell, which colour many such crystals, are missing. Local fields would lower the index and the absorption most for light polarised perpendicular to its chains. With Pu, spin–orbit coupling could lower the edge by anything from almost nothing to about 1.2 eV, and no value from this spectrum is corrected for that. If p, d or f levels of Pu form a band edge, spin–orbit coupling mixes them, which can brighten a weak or forbidden transition, though not one that parity forbids, and can shrink the spread between polarisations. r²SCAN+rVV10 misplaces the f levels of Pu, so the transitions from or to them are unreliable.", "The remaining notes are on the crystal's structure and ground state.", "The ground state's moments on plutonium are the spins alone, without the orbital moments that spin–orbit coupling brings. The real moments on plutonium, and their order, may be quite different, or they may vanish.", "The magnetic order is undecided, since the lowest states are too close to rank with confidence."]}, "run_times": {"this_property": ["HSE06 single point with band energies, 2 runs (18 atoms, 18 k-points, bands at 4 k-points, spin-polarised): 4.7 to 7.8 min each on 32 vCPUs (Intel Xeon).", "PBEsol+U single point, 2 runs (18 atoms, 4 k-points, spin-polarised): 24 to 42 s each on 4 vCPUs (Intel Xeon).", "PBEsol+U search for the lowest filling of the orbitals (18 atoms, 4 k-points, spin-polarised, light settings): 2.2 min on 4 vCPUs (Intel Xeon).", "r²SCAN+rVV10 single point with independent-particle optics, 2 runs (18 atoms, 80 k-points, spin-polarised): 92 s (1 k-point for the optics, 53 empty bands) and 20 min (122 empty bands, k·p interpolation between the k-points) on 16 vCPUs (Intel Xeon).", "Together these used 13 vCPU-hours."]}}